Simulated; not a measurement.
{"material": "amorphous Y₂O₃", "defect": "S in place of O", "method": "These results are calculated by density functional theory, in the hybrid HSE06 unless a key names another functional. The film is modelled by 6 periodic cells, with no surface, which were chosen from 12 for a low energy and a wide gap. First the learned potential PET-MAD-S 1.6 quenched them from the melt at about 600 K/ps, with springs to keep hot anions from pairing. r²SCAN then aged each by keeping whichever of over 100 local disturbances lowered it, and r²SCAN+rVV10 relaxed it to zero stress. Plain r²SCAN then relaxed its atoms once more. Each site is a random O atom of a cell. The film only relaxes about the defect, and isn't melted or annealed with it, so an impurity that was there during growth may be bonded otherwise. Our plane-wave PAW DFT code relaxed each charge at fixed volume and spin, first in r²SCAN (500 eV) from distorted starts and from the neighbouring charges' structures, and then in HSE06 (450 eV) from the best of those, at the k-point (¼, ¼, ¼), with Γ too for the band edges. Spin–orbit coupling and zero-point motion are left out. Charged cells have Kumagai and Oba's correction, and vertical levels that of Gake et al., both in our own code, with the film's dielectric constants from perturbation theory in r²SCAN, at Γ in one to three of its cells.", "known_error": "In our tests, mostly on vacancies, H and main-group guests in oxides and nitrides, a site's thermodynamic level in HSE06 moved by 0.05 eV in VASP at the same structures (root mean square), by 0.2 in a cell four times as large, and by 0.2 with 60% more starts, which moved a mean of six sites by 0.1. Most hardly moved, and a few by 1 eV or more. Those starts moved HSE06's vertical levels by 0.4 eV, and formation energies in both HSE06 and r²SCAN by 0.2, apart from two sites in Si₃N₄. Where we compared them, HSE06's gaps of such cells lay from about 1.5 eV under measured ones (SiO₂ and AlN) to about 1 over (Nb₂O₅), so whether a level near an edge is in a real film's gap isn't settled.", "check_against_measurements": "In HSE06, eleven vertical levels in amorphous oxides were 0.9 eV from measured absorption, photoemission and detrapping energies (root mean square), which misses our bar of 0.6, though an absorption also has the attraction that these leave out. The error in a change was 1.2 eV, against 2.1 for predicting none. HSE06's thermodynamic levels in two silicate glasses failed against redox potentials in melts: under 80% of pairs were in order, and changes were worse than predicting none. A melt compensates each charge and these cells don't, and the errors follow the defect's charge, by about 1 eV for each unit.", "definitions": "A level is the Fermi level at which two relaxed charges are equal in energy, whatever barrier lies between them. A vertical level keeps the atoms of its first charge, and has no attraction between electron and hole. Each method's edges are its own highest filled and lowest empty levels of the same cell with nothing added. They can be tail states, and they and the film's own traps can lie on the miscoordinated atoms that a fast quench leaves. U is the level at which a charge gains an electron less that at which it loses one. It is given only at sites where every carrier is on or beside the defect, so its mean needn't be the difference of the mean levels. A carrier counts as spread if under about half of it lies in a sphere of 15 atoms' volume. So small a cell can't hold a shallow, hydrogen-like state. A state with no unpaired electron is spin-restricted. Each method has its own state of each charge, which is the lowest that it found, except that one with a spread carrier has to be 0.7 eV lower to count, and one with a carrier trapped elsewhere 0.5 eV. Charges that weren't tried can be lower, as the film itself can trap further carriers. A bond is any contact within 0.45 Å of the covalent radii's sum that no third atom bridges at over 80°. Formation energies have the Fermi level at the method's own valence edge, and exchange atoms with orthorhombic S₈ and O₂ molecules. They leave out what the glass itself gained, where undoing the defect shows a gain. An atom's spin or share is that in its Voronoi cell.", "charges_tried": ["+2", "+1", "0", "−1"], "site": "6 of 6", "place_angstrom": [6.47, 3.55, 2.12], "bonds_of_the_O_that_was_there_in_r2scan": "Y at 2.28, Y at 2.30, Y at 2.36, Y at 2.46 Å", "the_host_cells_atoms_by_number_of_bonds_in_r2scan": {"O": {"3": 6, "4": 49, "5": 8}, "Y": {"5": 8, "6": 24, "7": 10}}, "structure_before_relaxing_made_from_the_r2scan_host": {"lattice_angstrom": [[11.605, -0.215, 0.183], [-0.215, 11.305, 0.391], [0.176, 0.379, 11.772]], "positions_angstrom": {"O1": [-0.41, 0.93, 12.12], "O2": [4.42, 1.13, 8.62], "O3": [11.68, 0.71, 3.46], "O4": [8.88, 2.9, -0.3], "O5": [1.23, 11.81, 10.19], "O6": [3.0, 3.74, 3.3], "O7": [2.15, 9.4, 5.01], "O8": [9.16, 2.16, 5.66], "O9": [8.47, 10.74, 4.76], "O10": [7.64, 7.24, 1.96], "O11": [4.98, 7.55, 0.39], "O12": [8.04, 4.28, 8.83], "O13": [4.86, 3.92, 7.53], "O14": [8.66, 6.51, 5.47], "O15": [3.49, 5.86, 12.77], "O16": [0.85, 2.41, 6.83], "O17": [4.83, 4.09, 11.11], "O18": [11.3, 9.47, 8.98], "O19": [5.01, 6.1, 3.46], "O20": [5.11, 1.3, 1.24], "O21": [7.23, 9.46, 10.69], "O22": [4.6, -0.33, 10.94], "O23": [2.34, 4.78, 6.67], "O24": [6.36, 1.34, 4.34], "O25": [8.98, 1.95, 2.37], "O26": [11.36, -3.45, 5.2], "O27": [9.47, 0.13, 8.79], "O28": [1.27, 5.85, 9.19], "O29": [10.18, 9.02, 3.08], "O30": [7.47, 10.83, 1.96], "O31": [4.38, 6.94, 6.11], "O32": [2.37, 1.24, 0.44], "O33": [9.74, 6.92, 9.36], "O34": [5.02, 9.41, 8.68], "O35": [10.98, -0.19, 6.25], "O36": [11.0, 2.53, 9.35], "O37": [3.23, 0.76, 3.18], "O38": [2.44, 7.26, 3.02], "O39": [6.64, 6.77, 8.23], "O40": [6.85, 1.7, 10.5], "O41": [1.17, 6.44, 0.11], "O42": [11.4, 6.46, 3.01], "O43": [8.24, 9.14, 7.31], "O44": [4.02, 2.17, 5.59], "O45": [4.13, 6.34, 9.62], "O46": [10.5, 8.8, 11.59], "O47": [11.62, 3.65, 3.72], "O48": [10.12, 5.8, 12.34], "O49": [1.66, 9.56, 1.69], "O50": [8.98, 4.79, 3.36], "O51": [2.45, 3.23, 9.67], "O52": [2.2, -0.04, 7.03], "O53": [4.93, 9.97, 5.59], "O54": [4.92, 9.47, 2.63], "O55": [7.24, 1.13, 7.72], "O56": [1.97, 8.42, 8.15], "O57": [10.48, 4.89, 6.88], "O58": [6.31, 4.12, 5.04], "O59": [6.84, 8.33, 4.67], "O60": [0.95, 3.95, 12.55], "O61": [1.82, 8.77, -0.97], "O62": [6.85, 6.02, 11.0], "Y63": [6.01, 2.39, 6.48], "Y64": [12.11, 10.28, 11.99], "Y65": [0.63, 9.45, 6.77], "Y66": [9.24, 9.2, 9.6], "Y67": [9.89, -0.1, 2.38], "Y68": [11.25, 1.9, 5.21], "Y69": [2.97, 6.59, 7.81], "Y70": [7.95, 2.93, 3.99], "Y71": [4.27, 2.02, 10.8], "Y72": [4.12, 8.07, 4.18], "Y73": [10.21, 3.65, 1.7], "Y74": [6.04, 11.23, 9.72], "Y75": [6.54, 8.94, 1.12], "Y76": [1.57, 5.32, 2.31], "Y77": [12.02, 4.1, 8.07], "Y78": [7.13, 6.16, 3.88], "Y79": [2.92, 10.37, 9.27], "Y80": [4.12, 4.8, 5.22], "Y81": [8.73, 6.05, 7.61], "Y82": [3.48, 10.9, 1.71], "Y83": [4.79, 2.4, 3.14], "Y84": [0.05, 0.7, 8.11], "Y85": [0.46, 7.74, 9.99], "Y86": [3.21, 11.25, 5.59], "Y87": [0.73, 8.62, 3.51], "Y88": [3.0, 2.51, 7.56], "Y89": [2.8, 7.74, 0.74], "Y90": [7.24, 1.73, 0.84], "Y91": [6.44, 10.56, 4.01], "Y92": [8.85, 5.36, 10.76], "Y93": [1.61, 2.08, 2.36], "Y94": [0.57, 1.98, -0.86], "Y95": [9.12, 8.68, 5.16], "Y96": [5.59, 5.66, 12.82], "Y97": [9.82, 7.26, 1.63], "Y98": [5.84, 4.81, 9.26], "Y99": [2.65, 5.15, 10.88], "Y100": [10.55, 5.49, 4.78], "Y101": [6.04, 8.44, 6.84], "Y102": [8.75, 2.23, 9.43], "Y103": [8.59, 11.41, 6.92], "Y104": [5.78, 7.83, 10.08], "S105": [6.47, 3.55, 2.12]}}, "gap_in_hse06_ev": 5.1, "gap_in_r2scan_ev": 4.08, "levels": [{"charges": "+2/+1", "above_valence_edge_in_hse06_ev": 2.13, "below_conduction_edge_in_hse06_ev": 2.97, "above_valence_edge_in_r2scan_ev": 1.11}, {"charges": "+1/0", "above_valence_edge_in_hse06_ev": 0.68, "below_conduction_edge_in_hse06_ev": 4.42, "above_valence_edge_in_r2scan_ev": 0.0}, {"charges": "0/−1", "above_valence_edge_in_hse06_ev": 4.74, "below_conduction_edge_in_hse06_ev": 0.36, "above_valence_edge_in_r2scan_ev": 3.88, "notes_on_hse06": ["Here a carrier lies mainly on the film's atoms beyond the defect's first neighbours at charge −1, in a trap that the film has anyway or that the defect made."]}, {"charges": "+2/0", "above_valence_edge_in_hse06_ev": 1.41, "below_conduction_edge_in_hse06_ev": 3.69, "above_valence_edge_in_r2scan_ev": 0.55}], "vertical_levels": [{"from_charge": "+2", "to_charge": "+1", "above_valence_edge_in_hse06_ev": 4.56, "below_conduction_edge_in_hse06_ev": 0.54}, {"from_charge": "+1", "to_charge": "0", "above_valence_edge_in_hse06_ev": 2.36, "below_conduction_edge_in_hse06_ev": 2.74}], "u_by_charge_in_hse06_ev": {"+1": -1.45}, "states_in_hse06": [{"charge": "+2", "unpaired_electrons": 0, "carriers": "on or beside the defect", "lowest_of_the_charges_tried_at_fermi_levels": "below 1.41 eV", "formation_energy_in_r2scan_ev": 1.36, "correction_included_in_hse06_ev": 0.49, "bonds_of_the_added_S": "O at 1.69, Y at 2.79, Y at 2.95 Å", "new_bonds_between_anions": ["O20–S105 at 1.69 Å"], "other_minima": [{"uncorrected_energy_over_this_in_hse06_ev": 0.37, "unpaired_electrons": 0}], "unpaired_electrons_tried_in_either_method": [0, 2], "starts": {"HSE06": 2, "r²SCAN": 19}, "largest_force_ev_per_angstrom": 0.034, "relaxed_positions_of_atoms_that_moved_over_0.15_angstrom": {"O1": [-0.78, 0.87, 12.05], "O2": [4.38, 1.23, 8.47], "O3": [11.97, 0.62, 3.5], "O4": [9.56, 2.9, -0.21], "O8": [9.26, 2.13, 5.89], "O11": [4.9, 7.72, 0.4], "O12": [7.92, 4.3, 8.93], "O17": [4.42, 3.8, 10.76], "O20": [6.03, 1.81, 1.53], "O22": [4.63, 0.0, 11.02], "O24": [6.46, 1.27, 4.54], "O25": [9.32, 1.9, 2.62], "O27": [9.55, 0.08, 8.67], "O29": [10.26, 8.94, 3.19], "O30": [7.72, 10.65, 2.07], "O32": [2.12, 1.04, 0.5], "O33": [9.59, 6.91, 9.56], "O36": [10.91, 2.46, 9.16], "O37": [3.5, 0.84, 3.03], "O40": [7.5, 1.44, 10.49], "O48": [9.81, 5.84, 12.55], "O50": [8.95, 4.7, 3.6], "O51": [1.96, 3.3, 9.54], "O57": [10.41, 4.94, 7.02], "O58": [6.21, 3.96, 4.9], "O62": [6.67, 5.99, 11.05], "Y63": [5.9, 2.3, 6.56], "Y64": [12.19, 10.45, 11.98], "Y67": [10.12, -0.21, 2.61], "Y70": [8.1, 2.77, 4.19], "Y71": [3.51, 1.9, 10.46], "Y73": [10.28, 3.81, 1.92], "Y74": [6.0, 11.33, 9.84], "Y79": [2.91, 10.3, 9.09], "Y81": [8.65, 6.08, 7.75], "Y83": [4.89, 2.47, 3.43], "Y88": [2.91, 2.63, 7.38], "Y89": [2.67, 7.72, 0.65], "Y90": [8.22, 1.27, 0.61], "Y92": [8.72, 5.27, 10.9], "Y94": [0.01, 2.16, -0.8], "Y96": [5.48, 6.06, 12.96], "Y98": [5.68, 4.78, 9.32], "Y99": [2.51, 5.13, 10.82], "Y100": [10.57, 5.51, 4.94], "Y102": [8.76, 2.23, 8.98], "S105": [6.74, 3.34, 1.63]}}, {"charge": "+1", "unpaired_electrons": 1, "carriers": "on or beside the defect", "formation_energy_in_r2scan_ev": 2.46, "correction_included_in_hse06_ev": 0.16, "bonds_of_the_added_S": "Y at 2.66, Y at 2.66, Y at 2.74, Y at 2.91 Å", "atoms_with_most_spin": [{"atom": "O20", "spin": 0.46, "from_the_added_atom_angstrom": 2.5, "bonds": "Y at 2.27, Y at 2.33, Y at 2.47, Y at 2.75 Å"}, {"atom": "S105", "spin": 0.45}], "other_minima": [{"uncorrected_energy_over_this_in_hse06_ev": 0.06, "unpaired_electrons": 1}], "unpaired_electrons_tried_in_either_method": [1], "starts": {"HSE06": 2, "r²SCAN": 20}, "largest_force_ev_per_angstrom": 0.009, "relaxed_positions_of_atoms_that_moved_over_0.15_angstrom": {"O1": [-0.59, 0.86, 12.1], "O2": [4.4, 1.26, 8.41], "O3": [11.91, 0.63, 3.49], "O4": [9.39, 2.81, -0.25], "O8": [9.27, 2.14, 5.85], "O11": [4.92, 7.71, 0.39], "O12": [7.91, 4.29, 8.95], "O13": [4.79, 4.04, 7.41], "O17": [4.41, 3.81, 10.74], "O20": [5.79, 1.13, 1.77], "O22": [4.54, -0.06, 10.89], "O24": [6.46, 1.27, 4.65], "O25": [9.22, 1.88, 2.6], "O30": [7.77, 10.6, 2.03], "O32": [2.23, 1.1, 0.51], "O33": [9.55, 6.91, 9.58], "O36": [10.9, 2.47, 9.17], "O37": [3.37, 0.81, 3.13], "O40": [7.36, 1.39, 10.56], "O46": [10.63, 8.92, 11.61], "O48": [9.91, 5.8, 12.51], "O49": [1.82, 9.58, 1.71], "O50": [8.98, 4.69, 3.62], "O51": [1.95, 3.31, 9.53], "O57": [10.41, 4.97, 7.02], "O58": [6.2, 3.98, 4.92], "O62": [6.65, 6.0, 11.03], "Y63": [5.88, 2.31, 6.61], "Y64": [12.29, 10.47, 12.04], "Y67": [10.1, -0.21, 2.55], "Y70": [8.07, 2.78, 4.21], "Y71": [3.5, 1.91, 10.42], "Y73": [10.23, 3.75, 1.93], "Y79": [2.91, 10.3, 9.12], "Y81": [8.64, 6.08, 7.76], "Y82": [3.63, 10.99, 1.67], "Y83": [4.87, 2.38, 3.42], "Y88": [2.9, 2.66, 7.36], "Y90": [7.88, 1.31, 0.75], "Y92": [8.68, 5.27, 10.94], "Y94": [-0.02, 2.17, -0.79], "Y96": [5.45, 6.04, 12.95], "Y98": [5.67, 4.8, 9.3], "Y99": [2.51, 5.14, 10.81], "Y100": [10.57, 5.53, 4.94], "Y102": [8.75, 2.21, 9.17], "S105": [6.72, 3.5, 1.74]}}, {"charge": "0", "unpaired_electrons": 0, "lowest_of_the_charges_tried_at_fermi_levels": "above 1.41 eV and below 4.74 eV", "formation_energy_in_r2scan_ev": 2.46, "bonds_of_the_added_S": "Y at 2.59, Y at 2.68, Y at 2.84, Y at 2.85, Y at 3.13, Y at 3.24, Y at 3.30 Å", "other_minima": [{"uncorrected_energy_over_this_in_hse06_ev": 0.29, "unpaired_electrons": 0}], "unpaired_electrons_tried_in_either_method": [0], "starts": {"HSE06": 2, "r²SCAN": 13}, "largest_force_ev_per_angstrom": 0.013, "relaxed_positions_of_atoms_that_moved_over_0.15_angstrom": {"O2": [4.4, 1.25, 8.4], "O3": [11.89, 0.62, 3.48], "O4": [9.34, 2.79, -0.27], "O5": [1.35, 11.9, 10.14], "O6": [3.17, 3.78, 3.25], "O8": [9.3, 2.13, 5.87], "O11": [4.93, 7.7, 0.38], "O12": [7.91, 4.3, 8.99], "O13": [4.78, 4.03, 7.43], "O17": [4.41, 3.81, 10.76], "O20": [5.73, 0.89, 1.91], "O22": [4.54, -0.06, 10.89], "O24": [6.48, 1.29, 4.66], "O25": [9.18, 1.87, 2.6], "O30": [7.78, 10.62, 2.0], "O32": [2.26, 1.09, 0.51], "O33": [9.51, 6.93, 9.61], "O36": [10.9, 2.46, 9.18], "O40": [7.29, 1.42, 10.62], "O46": [10.65, 8.95, 11.6], "O48": [9.99, 5.8, 12.5], "O49": [1.83, 9.56, 1.72], "O50": [9.08, 4.68, 3.7], "O51": [1.95, 3.32, 9.53], "O57": [10.42, 4.99, 7.06], "O58": [6.24, 4.0, 4.97], "O62": [6.61, 6.01, 11.02], "Y63": [5.89, 2.32, 6.61], "Y64": [12.35, 10.49, 12.05], "Y67": [10.06, -0.2, 2.51], "Y70": [8.09, 2.8, 4.25], "Y71": [3.5, 1.9, 10.43], "Y73": [10.2, 3.75, 1.95], "Y79": [2.92, 10.31, 9.1], "Y81": [8.64, 6.08, 7.78], "Y82": [3.7, 10.99, 1.71], "Y83": [4.94, 2.36, 3.34], "Y88": [2.9, 2.65, 7.35], "Y90": [7.65, 1.39, 0.85], "Y92": [8.65, 5.26, 11.01], "Y94": [-0.04, 2.19, -0.78], "Y96": [5.44, 6.04, 12.94], "Y97": [9.98, 7.33, 1.58], "Y98": [5.66, 4.8, 9.31], "Y99": [2.5, 5.15, 10.81], "Y100": [10.61, 5.57, 4.99], "Y102": [8.74, 2.21, 9.26], "S105": [6.9, 3.77, 1.84]}}, {"charge": "−1", "unpaired_electrons": 1, "carriers": "some trapped elsewhere in the film", "lowest_of_the_charges_tried_at_fermi_levels": "above 4.74 eV", "formation_energy_in_r2scan_ev": 6.35, "correction_included_in_hse06_ev": 0.03, "bonds_of_the_added_S": "Y at 2.58, Y at 2.68, Y at 2.84, Y at 2.86, Y at 3.16, Y at 3.25, Y at 3.31 Å", "atoms_with_most_spin": [{"atom": "Y103", "spin": 0.24, "from_the_added_atom_angstrom": 6.3, "bonds": "O at 2.25, O at 2.26, O at 2.28, O at 2.30, O at 2.31, O at 2.53 Å"}, {"atom": "Y101", "spin": 0.23, "from_the_added_atom_angstrom": 7.0, "bonds": "O at 2.27, O at 2.29, O at 2.30, O at 2.35, O at 2.47, O at 2.53 Å"}], "other_minima": [{"uncorrected_energy_over_this_in_hse06_ev": 0.17, "unpaired_electrons": 1}], "unpaired_electrons_tried_in_either_method": [1], "starts": {"HSE06": 4, "r²SCAN": 13}, "largest_force_ev_per_angstrom": 0.014, "relaxed_positions_of_atoms_that_moved_over_0.15_angstrom": {"O2": [4.39, 1.24, 8.37], "O3": [11.88, 0.59, 3.48], "O4": [9.34, 2.8, -0.26], "O6": [3.14, 3.77, 3.24], "O8": [9.28, 2.1, 5.84], "O11": [4.91, 7.72, 0.38], "O12": [7.95, 4.37, 9.01], "O13": [4.77, 4.03, 7.41], "O17": [4.44, 3.8, 10.7], "O20": [5.71, 0.89, 1.89], "O22": [4.55, -0.07, 10.86], "O24": [6.46, 1.3, 4.62], "O25": [9.16, 1.85, 2.6], "O29": [10.29, 8.95, 3.16], "O30": [7.77, 10.61, 2.02], "O32": [2.29, 1.12, 0.5], "O33": [9.59, 6.93, 9.66], "O36": [10.9, 2.46, 9.19], "O40": [7.29, 1.37, 10.63], "O43": [8.48, 8.87, 7.4], "O46": [10.65, 8.92, 11.65], "O48": [9.99, 5.8, 12.51], "O49": [1.82, 9.56, 1.72], "O50": [9.07, 4.67, 3.67], "O51": [1.96, 3.3, 9.52], "O53": [4.83, 9.92, 5.44], "O55": [7.29, 1.37, 7.85], "O57": [10.42, 5.04, 7.08], "O58": [6.23, 4.0, 4.96], "O62": [6.61, 6.03, 11.02], "Y63": [5.86, 2.3, 6.58], "Y64": [12.32, 10.45, 12.04], "Y67": [10.05, -0.21, 2.51], "Y70": [8.07, 2.8, 4.24], "Y71": [3.53, 1.89, 10.41], "Y73": [10.19, 3.72, 1.93], "Y79": [2.88, 10.29, 9.11], "Y81": [8.67, 6.23, 7.78], "Y82": [3.7, 10.99, 1.69], "Y83": [4.91, 2.36, 3.31], "Y88": [2.88, 2.65, 7.33], "Y90": [7.63, 1.38, 0.86], "Y92": [8.65, 5.28, 11.0], "Y94": [0.0, 2.16, -0.79], "Y96": [5.47, 6.07, 12.96], "Y100": [10.61, 5.53, 4.98], "Y101": [6.08, 8.6, 6.84], "S105": [6.88, 3.76, 1.83]}}]}